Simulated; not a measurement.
{"formula": "AuSbAs2", "space_group": "R3m", "property": "Mössbauer parameters", "of": {"nucleus": "197Au"}, "method": {"name": "r²SCAN", "program": "dft", "known_error": "Those of linear gold(I) were 11 to 38% too small, and those of square-planar gold(III) up to 1.9 mm/s off, most of all where the measured one is near zero."}, "notes": ["Spin–orbit coupling is left out, which can move the gradients at and beside Au and Sb. In our tests it moved some heavy elements' by next to nothing, and Bi's in Bi₂Se₃ by over half.", "The line was fitted to shifts from −1.47 to +2.45 mm/s, so one outside that range may be further off."], "values": {"sites": {"Au": {"isomer_shift_mm_per_s": null, "quadrupole_splitting_mm_per_s": -0.38, "Vzz_1e21_V_per_m2": -3.56, "asymmetry": 0, "Vzz_axis": "along c"}}}, "structure": {"cell": {"a": 3.895, "c": 19.647}, "sites": [["Au", "3a", 0, 0, 0], ["Sb", "3a", 0, 0, 0.2469], ["As", "3a", 0, 0, 0.49], ["As", "3a", 0, 0, 0.7438]], "relaxed_in": "r²SCAN", "starting_structure": "a calculated one from the Alexandria database"}, "ground_state": {"method": "r²SCAN", "program": "dft", "energy_above_hull_meV_per_atom": 126, "magnetic_order": "none"}, "notes_on_the_results": {"notes": ["The parameters are for atoms at rest. Velocities are for the γ ray of 77.3 keV. The splitting has the sign of eQVzz, for the ground level's tabulated quadrupole moment Q of +547 mb (Stone, IAEA, INDC(NDS)-0833, 2021).", "At Au the isomer shift comes out as +3.37 mm/s.", "By Löwdin's projections in the DFT code, Au's d orbitals hold 9.58 electrons, and dxy + dx²−y² − (dxz + dyz)/2 − dz² is +0.02, with z along the axis of Vzz. These counts move charge from anions to cations, so they compare only between sites with like neighbours, and to about 0.03 electron. A positive imbalance makes Vzz more positive, but uneven p orbitals, which aren't counted, often outweigh it.", "The isomer shift is against a source in Pt, from the density at the nucleus by a straight line that is fitted to the measured shifts of 12 sites. It misses those by nearly a fifth of their range, so the shift isn't given as a value.", "The remaining notes are on the crystal's structure and ground state.", "Another structure of this formula, one from Alexandria in space group C2/m, lies 91 meV per atom below the crystal."]}, "run_times": {"this_property": ["r²SCAN single point with electric field gradients (4 atoms, 13,500 k-points): 1.9 min on 4 vCPUs (Intel Xeon).", "r²SCAN single point with electric field gradients on a coarser k-mesh as a check (4 atoms, 5,324 k-points): 44 s on 4 vCPUs (Intel Xeon).", "r²SCAN single point (4 atoms, 2,916 k-points): 71 s on 4 vCPUs (Intel Xeon).", "Together these used 15 vCPU-minutes."]}}